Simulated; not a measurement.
{"material": "amorphous Hf₀.₅Nb₀.₅O₁.₆₄N₀.₄₁ on GaN", "family": "amorphous insulators on GaN and silicon carbide", "design": {"channel": "GaN", "host": "Nb", "guest": "Hf", "share": 0.5, "nitrogen": 0.2}, "what": "one periodic stack of amorphous Hf₀.₅Nb₀.₅O₁.₆₄N₀.₄₁ and GaN(0001), with two interfaces", "formula": "Ga120Hf18Nb18H18N136O66", "method": "Quenched from the melt with the learned potential PET-MAD, and partly relaxed in r²SCAN with the channel's inner planes held. The barriers use this stack's line-up, HSE06 edges for the channel, and dielectric-dependent PBE0 edges for the vibrating glass. The channel is two mirrored halves, whose backs are capped with hydrogen and face each other across a gap.", "check_against_measurements": {"summary": "Barriers for holes were compared with 18 photoemission values from three groups, mostly of simple oxides on GaN. A change of insulator within one group's values was 0.63 eV off, against 1.03 eV for predicting no change, but among the metal oxides alone it was hardly better than predicting no change. Barriers for electrons failed the same check (1.6 eV off, no better than no change), and oxynitrides, the interface's own dipole and the other properties are unchecked.", "properties": {"barrier for holes": {"bar": "missed, with an error in a change of 0.63 eV, where 0.5 was allowed and predicting no change gives 1.03", "least_change_taken_as_resolved": "0.65 eV"}}, "failed": {"barrier for electrons": "an error in a change of 1.63 eV, against a bar of 0.50 and 1.60 for predicting no change"}}, "known_limit": "Against 12 measured cases on GaN and SiC, ten of this method's conduction edges were within about 0.8 eV, as often high as low. MgO's was about 3 eV too low, and that of an oxide of Al and Ti 1.5 eV too high. So a change in the barrier for electrons between insulators was no better than predicting none.", "caveats": ["By our own rule, a cell is partly crystallised if its cations' strongest Bragg peak is over half a perfect crystal's. Glassy ones have 0.15 to 0.4 of it, and some lie between.", "The hybrid's gaps of these glasses can miss those of real films by about 2 eV either way. Silica's is 9.9 eV against a measured 8.9 (Afanas'ev and Stesmans, 2000), and MgO's barriers on GaN are 2.3 eV for holes and 0.1 for electrons, against a measured 1.2 and 2.8 (Supardan and colleagues, 2019)."], "against_photoemission": "This very pair wasn't compared. In the check's HfO₂ on GaN, the barrier for holes is 0.31 eV above the median of 2 series of measurements (whose values span 1.3 eV). Nitrogen moves the valence edge, and this design may miss by another amount.", "quench_ps": 13.8, "partly_crystallised": false, "strongest_bragg_peak_of_the_cations": 0.293, "barriers_ev": {"electrons": 0.428, "holes": 0.198}, "r2scan_gap_at_one_k_point_ev": 1.819, "largest_force_left_ev_angstrom": 0.314, "structure_from_learned_potential": {"lattice_angstrom": [[9.567, 5.524, 0.0], [-9.567, 5.524, 0.0], [0.0, 0.0, 46.703]], "sites_fractional": [["Ga", 0.002, 0.4999, 0.5988], ["Ga", 0.1654, 0.8356, 0.599], ["Ga", 0.9985, 0.0033, 0.6009], ["Ga", 0.1669, 0.3358, 0.6024], ["Ga", 0.3345, 0.6726, 0.6016], ["Ga", 0.3333, 0.1714, 0.6024], ["Ga", 0.501, 0.5007, 0.5999], ["Ga", 0.665, 0.8329, 0.5969], ["Ga", 0.5016, 0.0059, 0.5974], ["Ga", 0.6703, 0.3401, 0.6029], ["Ga", 0.8366, 0.6686, 0.6006], ["Ga", 0.8326, 0.1642, 0.5992], ["N", 0.168, 0.6693, 0.5866], ["N", 0.3324, 0.0055, 0.5868], ["N", 0.1674, 0.1702, 0.5878], ["N", 0.3334, 0.5039, 0.5881], ["N", 0.4978, 0.8363, 0.5858], ["N", 0.5017, 0.3342, 0.5876], ["N", 0.6683, 0.665, 0.5863], ["N", 0.833, 0.9994, 0.5855], ["N", 0.6688, 0.1732, 0.5868], ["N", 0.835, 0.5005, 0.5865], ["N", 0.0008, 0.8382, 0.5871], ["N", 0.0006, 0.3314, 0.5869], ["Ga", 0.1672, 0.667, 0.5448], ["Ga", 0.3328, 0.0014, 0.5449], ["Ga", 0.167, 0.1674, 0.5458], ["Ga", 0.333, 0.5003, 0.5457], ["Ga", 0.499, 0.8331, 0.5443], ["Ga", 0.5005, 0.3329, 0.5456], ["Ga", 0.6671, 0.6656, 0.5447], ["Ga", 0.8341, 0.0003, 0.5443], ["Ga", 0.6676, 0.1686, 0.545], ["Ga", 0.8329, 0.4995, 0.5451], ["Ga", 0.9997, 0.8341, 0.5451], ["Ga", 0.0006, 0.3328, 0.5451], ["N", 0.0, 0.5, 0.5315], ["N", 0.1667, 0.8333, 0.5315], ["N", 0.0, 0.0, 0.5315], ["N", 0.1667, 0.3333, 0.5315], ["N", 0.3333, 0.6667, 0.5315], ["N", 0.3333, 0.1667, 0.5315], ["N", 0.5, 0.5, 0.5315], ["N", 0.6667, 0.8333, 0.5315], ["N", 0.5, 0.0, 0.5315], ["N", 0.6667, 0.3333, 0.5315], ["N", 0.8333, 0.6667, 0.5315], ["N", 0.8333, 0.1667, 0.5315], ["Ga", 0.0, 0.5, 0.4895], ["Ga", 0.1667, 0.8333, 0.4895], ["Ga", 0.0, 0.0, 0.4895], ["Ga", 0.1667, 0.3333, 0.4895], ["Ga", 0.3333, 0.6667, 0.4895], ["Ga", 0.3333, 0.1667, 0.4895], ["Ga", 0.5, 0.5, 0.4895], ["Ga", 0.6667, 0.8333, 0.4895], ["Ga", 0.5, 0.0, 0.4895], ["Ga", 0.6667, 0.3333, 0.4895], ["Ga", 0.8333, 0.6667, 0.4895], ["Ga", 0.8333, 0.1667, 0.4895], ["N", 0.1667, 0.6667, 0.4758], ["N", 0.3333, 1.0, 0.4758], ["N", 0.1667, 0.1667, 0.4758], ["N", 0.3333, 0.5, 0.4758], ["N", 0.5, 0.8333, 0.4758], ["N", 0.5, 0.3333, 0.4758], ["N", 0.6667, 0.6667, 0.4758], ["N", 0.8333, 1.0, 0.4758], ["N", 0.6667, 0.1667, 0.4758], ["N", 0.8333, 0.5, 0.4758], ["N", 0.0, 0.8333, 0.4758], ["N", 1.0, 0.3333, 0.4758], ["Ga", 0.1667, 0.6667, 0.4339], ["Ga", 0.3333, 1.0, 0.4339], ["Ga", 0.1667, 0.1667, 0.4339], ["Ga", 0.3333, 0.5, 0.4339], ["Ga", 0.5, 0.8333, 0.4339], ["Ga", 0.5, 0.3333, 0.4339], ["Ga", 0.6667, 0.6667, 0.4339], ["Ga", 0.8333, 1.0, 0.4339], ["Ga", 0.6667, 0.1667, 0.4339], ["Ga", 0.8333, 0.5, 0.4339], ["Ga", 0.0, 0.8333, 0.4339], ["Ga", 1.0, 0.3333, 0.4339], ["N", 0.0, 0.5, 0.4202], ["N", 0.1667, 0.8333, 0.4202], ["N", 0.0, 0.0, 0.4202], ["N", 0.1667, 0.3333, 0.4202], ["N", 0.3333, 0.6667, 0.4202], ["N", 0.3333, 0.1667, 0.4202], ["N", 0.5, 0.5, 0.4202], ["N", 0.6667, 0.8333, 0.4202], ["N", 0.5, 0.0, 0.4202], ["N", 0.6667, 0.3333, 0.4202], ["N", 0.8333, 0.6667, 0.4202], ["N", 0.8333, 0.1667, 0.4202], ["Ga", 0.0, 0.5, 0.3783], ["Ga", 0.1667, 0.8333, 0.3783], ["Ga", 0.0, 0.0, 0.3783], ["Ga", 0.1667, 0.3333, 0.3783], ["Ga", 0.3333, 0.6667, 0.3783], ["Ga", 0.3333, 0.1667, 0.3783], ["Ga", 0.5, 0.5, 0.3783], ["Ga", 0.6667, 0.8333, 0.3783], ["Ga", 0.5, 0.0, 0.3783], ["Ga", 0.6667, 0.3333, 0.3783], ["Ga", 0.8333, 0.6667, 0.3783], ["Ga", 0.8333, 0.1667, 0.3783], ["N", 0.1667, 0.6667, 0.3646], ["N", 0.3333, 1.0, 0.3646], ["N", 0.1667, 0.1667, 0.3646], ["N", 0.3333, 0.5, 0.3646], ["N", 0.5, 0.8333, 0.3646], ["N", 0.5, 0.3333, 0.3646], ["N", 0.6667, 0.6667, 0.3646], ["N", 0.8333, 1.0, 0.3646], ["N", 0.6667, 0.1667, 0.3646], ["N", 0.8333, 0.5, 0.3646], ["N", 0.0, 0.8333, 0.3646], ["N", 1.0, 0.3333, 0.3646], ["H", 0.3333, 1.0, 0.3428], ["H", 0.1667, 0.1667, 0.3428], ["H", 0.3333, 0.5, 0.3428], ["H", 0.5, 0.8333, 0.3428], ["H", 0.6667, 0.6667, 0.3428], ["H", 0.6667, 0.1667, 0.3428], ["H", 0.8333, 0.5, 0.3428], ["H", 0.0, 0.8333, 0.3428], ["H", 1.0, 0.3333, 0.3428], ["Ga", 0.0005, 0.5021, 0.999], ["Ga", 0.1689, 0.8349, 0.0004], ["Ga", 0.0008, 0.0033, 0.9998], ["Ga", 0.1673, 0.3382, 0.0012], ["Ga", 0.3354, 0.6683, 0.0006], ["Ga", 0.3349, 0.1667, 0.0024], ["Ga", 0.5007, 0.5023, 0.0024], ["Ga", 0.6668, 0.8343, 0.9993], ["Ga", 0.5038, 1.0, 0.0011], ["Ga", 0.6695, 0.3375, 0.9994], ["Ga", 0.8344, 0.6691, 0.9991], ["Ga", 0.8368, 0.1687, 0.9997], ["N", 0.1657, 0.6675, 0.0138], ["N", 0.3361, 0.0002, 0.0142], ["N", 0.1685, 0.1698, 0.0133], ["N", 0.3341, 0.5018, 0.0146], ["N", 0.501, 0.8344, 0.0144], ["N", 0.502, 0.3339, 0.0145], ["N", 0.6685, 0.6693, 0.0136], ["N", 0.8353, 0.0019, 0.0138], ["N", 0.6689, 0.1696, 0.0128], ["N", 0.8348, 0.5022, 0.0135], ["N", 0.0025, 0.837, 0.0128], ["N", 0.9991, 0.3359, 0.0144], ["Ga", 0.1661, 0.6663, 0.0554], ["Ga", 0.3337, 0.9994, 0.056], ["Ga", 0.1664, 0.167, 0.0556], ["Ga", 0.3332, 0.5004, 0.0561], ["Ga", 0.5003, 0.8332, 0.0558], ["Ga", 0.501, 0.3334, 0.056], ["Ga", 0.6677, 0.6678, 0.0555], ["Ga", 0.8335, 0.0003, 0.0554], ["Ga", 0.6674, 0.1675, 0.0553], ["Ga", 0.8339, 0.5003, 0.0552], ["Ga", 0.0002, 0.8337, 0.0551], ["Ga", 0.9994, 0.3339, 0.0557], ["N", 0.0, 0.5, 0.0693], ["N", 0.1667, 0.8333, 0.0693], ["N", 0.0, 0.0, 0.0693], ["N", 0.1667, 0.3333, 0.0693], ["N", 0.3333, 0.6667, 0.0693], ["N", 0.3333, 0.1667, 0.0693], ["N", 0.5, 0.5, 0.0693], ["N", 0.6667, 0.8333, 0.0693], ["N", 0.5, 0.0, 0.0693], ["N", 0.6667, 0.3333, 0.0693], ["N", 0.8333, 0.6667, 0.0693], ["N", 0.8333, 0.1667, 0.0693], ["Ga", 0.0, 0.5, 0.1112], ["Ga", 0.1667, 0.8333, 0.1112], ["Ga", 0.0, 0.0, 0.1112], ["Ga", 0.1667, 0.3333, 0.1112], ["Ga", 0.3333, 0.6667, 0.1112], ["Ga", 0.3333, 0.1667, 0.1112], ["Ga", 0.5, 0.5, 0.1112], ["Ga", 0.6667, 0.8333, 0.1112], ["Ga", 0.5, 0.0, 0.1112], ["Ga", 0.6667, 0.3333, 0.1112], ["Ga", 0.8333, 0.6667, 0.1112], ["Ga", 0.8333, 0.1667, 0.1112], ["N", 0.1667, 0.6667, 0.1249], ["N", 0.3333, 1.0, 0.1249], ["N", 0.1667, 0.1667, 0.1249], ["N", 0.3333, 0.5, 0.1249], ["N", 0.5, 0.8333, 0.1249], ["N", 0.5, 0.3333, 0.1249], ["N", 0.6667, 0.6667, 0.1249], ["N", 0.8333, 1.0, 0.1249], ["N", 0.6667, 0.1667, 0.1249], ["N", 0.8333, 0.5, 0.1249], ["N", 0.0, 0.8333, 0.1249], ["N", 1.0, 0.3333, 0.1249], ["Ga", 0.1667, 0.6667, 0.1668], ["Ga", 0.3333, 1.0, 0.1668], ["Ga", 0.1667, 0.1667, 0.1668], ["Ga", 0.3333, 0.5, 0.1668], ["Ga", 0.5, 0.8333, 0.1668], ["Ga", 0.5, 0.3333, 0.1668], ["Ga", 0.6667, 0.6667, 0.1668], ["Ga", 0.8333, 1.0, 0.1668], ["Ga", 0.6667, 0.1667, 0.1668], ["Ga", 0.8333, 0.5, 0.1668], ["Ga", 0.0, 0.8333, 0.1668], ["Ga", 1.0, 0.3333, 0.1668], ["N", 0.0, 0.5, 0.1805], ["N", 0.1667, 0.8333, 0.1805], ["N", 0.0, 0.0, 0.1805], ["N", 0.1667, 0.3333, 0.1805], ["N", 0.3333, 0.6667, 0.1805], ["N", 0.3333, 0.1667, 0.1805], ["N", 0.5, 0.5, 0.1805], ["N", 0.6667, 0.8333, 0.1805], ["N", 0.5, 0.0, 0.1805], ["N", 0.6667, 0.3333, 0.1805], ["N", 0.8333, 0.6667, 0.1805], ["N", 0.8333, 0.1667, 0.1805], ["Ga", 0.0, 0.5, 0.2224], ["Ga", 0.1667, 0.8333, 0.2224], ["Ga", 0.0, 0.0, 0.2224], ["Ga", 0.1667, 0.3333, 0.2224], ["Ga", 0.3333, 0.6667, 0.2224], ["Ga", 0.3333, 0.1667, 0.2224], ["Ga", 0.5, 0.5, 0.2224], ["Ga", 0.6667, 0.8333, 0.2224], ["Ga", 0.5, 0.0, 0.2224], ["Ga", 0.6667, 0.3333, 0.2224], ["Ga", 0.8333, 0.6667, 0.2224], ["Ga", 0.8333, 0.1667, 0.2224], ["N", 0.1667, 0.6667, 0.2361], ["N", 0.3333, 1.0, 0.2361], ["N", 0.1667, 0.1667, 0.2361], ["N", 0.3333, 0.5, 0.2361], ["N", 0.5, 0.8333, 0.2361], ["N", 0.5, 0.3333, 0.2361], ["N", 0.6667, 0.6667, 0.2361], ["N", 0.8333, 1.0, 0.2361], ["N", 0.6667, 0.1667, 0.2361], ["N", 0.8333, 0.5, 0.2361], ["N", 0.0, 0.8333, 0.2361], ["N", 1.0, 0.3333, 0.2361], ["H", 0.3333, 1.0, 0.258], ["H", 0.1667, 0.1667, 0.258], ["H", 0.3333, 0.5, 0.258], ["H", 0.5, 0.8333, 0.258], ["H", 0.6667, 0.6667, 0.258], ["H", 0.6667, 0.1667, 0.258], ["H", 0.8333, 0.5, 0.258], ["H", 0.0, 0.8333, 0.258], ["H", 1.0, 0.3333, 0.258], ["O", 0.1057, 0.9602, 0.9068], ["O", 0.5926, 0.3483, 0.8594], ["O", 0.3202, 0.2759, 0.694], ["Nb", 0.5919, 0.2275, 0.8189], ["Hf", 0.6313, 0.5369, 0.8706], ["Nb", 0.3627, 0.9924, 0.9375], ["O", 0.2615, 0.4263, 0.8095], ["N", 0.9373, 0.0892, 0.6906], ["Nb", 0.2105, 0.9539, 0.7197], ["O", 0.1923, 0.8457, 0.6389], ["N", 0.5684, 0.6978, 0.7404], ["O", 0.8908, 0.8018, 0.7918], ["Hf", 0.9409, 0.5753, 0.7308], ["Hf", 0.6414, 0.2464, 0.8908], ["N", 0.7304, 0.4127, 0.8078], ["O", 0.3583, 0.5961, 0.6901], ["N", 0.6778, 0.3484, 0.6446], ["Nb", 0.7165, 0.6889, 0.7205], ["O", 0.4513, 0.5317, 0.8778], ["N", 0.1718, 0.5086, 0.9053], ["O", 0.0387, 0.6636, 0.8562], ["O", 0.0738, 0.2374, 0.9109], ["O", 0.5123, 0.0086, 0.9592], ["N", 0.1379, 0.3517, 0.6995], ["Hf", 0.001, 0.7861, 0.8804], ["O", 0.6454, 0.9822, 0.68], ["O", 0.8064, 0.6586, 0.8942], ["Hf", 0.1947, 0.6681, 0.9355], ["Hf", 0.1649, 0.507, 0.6679], ["Hf", 0.8715, 0.5228, 0.6621], ["O", 0.5036, 0.4988, 0.6403], ["O", 0.9849, 0.0237, 0.6401], ["O", 0.0892, 0.7762, 0.7329], ["O", 0.0241, 0.6561, 0.9119], ["N", 0.9981, 0.5021, 0.9571], ["O", 0.1383, 0.3487, 0.9625], ["Nb", 0.2663, 0.4009, 0.8906], ["Nb", 0.3426, 0.8606, 0.6575], ["Hf", 0.5276, 0.6598, 0.6636], ["N", 0.3697, 0.3531, 0.7583], ["O", 0.1629, 0.3423, 0.6428], ["O", 0.0099, 0.0231, 0.96], ["Nb", 0.706, 0.008, 0.9379], ["O", 0.7208, 0.7809, 0.683], ["Hf", 0.7458, 0.0363, 0.869], ["N", 0.3721, 0.0861, 0.7468], ["O", 0.6618, 0.358, 0.9594], ["O", 0.4048, 0.1861, 0.8056], ["O", 0.9631, 0.4048, 0.7398], ["O", 0.839, 0.2888, 0.6885], ["N", 0.3418, 0.6919, 0.6436], ["O", 0.2043, 0.8504, 0.9603], ["O", 0.7986, 0.1247, 0.6379], ["Nb", 0.9987, 0.3403, 0.9393], ["O", 0.7022, 0.3141, 0.7434], ["O", 0.6262, 0.4277, 0.9112], ["O", 0.7519, 0.9253, 0.7864], ["Nb", 0.8, 0.975, 0.6643], ["O", 0.839, 0.6625, 0.9604], ["N", 0.5331, 0.1877, 0.6932], ["O", 0.1068, 0.1339, 0.7948], ["O", 0.3189, 0.8842, 0.6961], ["O", 0.3536, 0.1571, 0.9621], ["Nb", 0.9551, 0.2549, 0.7146], ["O", 0.9754, 0.9011, 0.852], ["Hf", 0.949, 0.9942, 0.7655], ["Nb", 0.4796, 0.3327, 0.9415], ["Nb", 0.5536, 0.144, 0.7321], ["Hf", 0.4904, 0.3283, 0.6684], ["O", 0.6652, 0.8578, 0.8514], ["O", 0.5732, 0.9795, 0.7392], ["O", 0.752, 0.5859, 0.7492], ["O", 0.9252, 0.5619, 0.7751], ["O", 0.8168, 0.582, 0.6989], ["Nb", 0.0667, 0.2695, 0.8247], ["Nb", 0.5876, 0.8489, 0.7633], ["O", 0.1317, 0.0418, 0.7467], ["O", 0.4917, 0.0164, 0.6382], ["O", 0.8674, 0.6614, 0.6386], ["O", 0.3204, 0.8506, 0.9123], ["Hf", 0.8305, 0.5325, 0.9322], ["O", 0.5778, 0.5607, 0.7906], ["N", 0.8473, 0.3656, 0.9036], ["O", 0.9045, 0.0924, 0.8386], ["O", 0.9781, 0.3039, 0.7956], ["O", 0.2014, 0.2923, 0.8589], ["O", 0.9141, 0.1367, 0.747], ["O", 0.6516, 0.8162, 0.6356], ["O", 0.3398, 0.3211, 0.9157], ["Hf", 0.0154, 0.5015, 0.8786], ["O", 0.7354, 0.649, 0.8352], ["O", 0.3249, 0.6673, 0.9621], ["N", 0.8423, 0.1793, 0.9579], ["O", 0.8617, 0.8575, 0.7325], ["O", 0.0229, 0.3772, 0.8492], ["Hf", 0.346, 0.4454, 0.7177], ["O", 0.1458, 0.0028, 0.6887], ["Nb", 0.2915, 0.1777, 0.7741], ["Hf", 0.8348, 0.3436, 0.7782], ["Hf", 0.1346, 0.172, 0.6703], ["O", 0.4464, 0.7362, 0.7883], ["O", 0.0156, 0.4944, 0.6383], ["Hf", 0.6695, 0.1691, 0.6644], ["O", 0.6626, 0.1592, 0.8528], ["O", 0.4566, 0.157, 0.9139], ["O", 0.0484, 0.5705, 0.6905], ["O", 0.281, 0.5233, 0.7507], ["O", 0.5418, 0.5157, 0.6952], ["O", 0.3309, 0.1978, 0.6421], ["O", 0.6254, 0.0524, 0.9019], ["Hf", 0.8208, 0.8631, 0.8278], ["Nb", 0.7644, 0.5909, 0.7923], ["N", 0.6636, 0.8617, 0.9602], ["Nb", 0.0109, 0.0486, 0.9214], ["Nb", 0.3873, 0.5288, 0.7817], ["N", 0.6519, 0.1554, 0.7913], ["O", 0.4788, 0.468, 0.9633], ["N", 0.8279, 0.9887, 0.907]]}, "structure_after_r2scan": {"lattice_angstrom": [[9.567, 5.524, 0.0], [-9.567, 5.524, 0.0], [0.0, 0.0, 46.703]], "sites_fractional": [["Ga", 0.0017, 0.4976, 0.5989], ["Ga", 0.1655, 0.8332, 0.5995], ["Ga", 0.9975, 0.0008, 0.6014], ["Ga", 0.1656, 0.3329, 0.6026], ["Ga", 0.3337, 0.67, 0.6018], ["Ga", 0.3316, 0.1683, 0.6023], ["Ga", 0.5, 0.4977, 0.5998], ["Ga", 0.6645, 0.8302, 0.5973], ["Ga", 0.5007, 0.0031, 0.5975], ["Ga", 0.6691, 0.3368, 0.6029], ["Ga", 0.8359, 0.6662, 0.601], ["Ga", 0.8318, 0.1611, 0.5998], ["N", 0.1675, 0.6673, 0.5866], ["N", 0.3317, 0.0029, 0.5868], ["N", 0.1657, 0.1676, 0.5879], ["N", 0.3322, 0.5011, 0.5881], ["N", 0.4978, 0.834, 0.5859], ["N", 0.5004, 0.3312, 0.5875], ["N", 0.6679, 0.6627, 0.5863], ["N", 0.8324, 0.9968, 0.5857], ["N", 0.6685, 0.1703, 0.5869], ["N", 0.8345, 0.4986, 0.5866], ["N", 0.0007, 0.8361, 0.5875], ["N", 0.9995, 0.3286, 0.587], ["Ga", 0.1672, 0.6669, 0.545], ["Ga", 0.3327, 0.0011, 0.5451], ["Ga", 0.1667, 0.1671, 0.5459], ["Ga", 0.3327, 0.5, 0.5458], ["Ga", 0.499, 0.8328, 0.5445], ["Ga", 0.5003, 0.3325, 0.5457], ["Ga", 0.6672, 0.6654, 0.5449], ["Ga", 0.834, 0.0001, 0.5446], ["Ga", 0.6676, 0.1684, 0.5451], ["Ga", 0.8328, 0.4994, 0.5453], ["Ga", 0.9997, 0.8339, 0.5454], ["Ga", 0.0004, 0.3324, 0.5453], ["N", 0.0, 0.5, 0.5315], ["N", 0.1667, 0.8333, 0.5315], ["N", 0.0, 0.0, 0.5315], ["N", 0.1667, 0.3333, 0.5315], ["N", 0.3333, 0.6667, 0.5315], ["N", 0.3333, 0.1667, 0.5315], ["N", 0.5, 0.5, 0.5315], ["N", 0.6667, 0.8333, 0.5315], ["N", 0.5, 0.0, 0.5315], ["N", 0.6667, 0.3333, 0.5315], ["N", 0.8333, 0.6667, 0.5315], ["N", 0.8333, 0.1667, 0.5315], ["Ga", 0.0, 0.5, 0.4895], ["Ga", 0.1667, 0.8333, 0.4895], ["Ga", 0.0, 0.0, 0.4895], ["Ga", 0.1667, 0.3333, 0.4895], ["Ga", 0.3333, 0.6667, 0.4895], ["Ga", 0.3333, 0.1667, 0.4895], ["Ga", 0.5, 0.5, 0.4895], ["Ga", 0.6667, 0.8333, 0.4895], ["Ga", 0.5, 0.0, 0.4895], ["Ga", 0.6667, 0.3333, 0.4895], ["Ga", 0.8333, 0.6667, 0.4895], ["Ga", 0.8333, 0.1667, 0.4895], ["N", 0.1667, 0.6667, 0.4758], ["N", 0.3333, 1.0, 0.4758], ["N", 0.1667, 0.1667, 0.4758], ["N", 0.3333, 0.5, 0.4758], ["N", 0.5, 0.8333, 0.4758], ["N", 0.5, 0.3333, 0.4758], ["N", 0.6667, 0.6667, 0.4758], ["N", 0.8333, 1.0, 0.4758], ["N", 0.6667, 0.1667, 0.4758], ["N", 0.8333, 0.5, 0.4758], ["N", 0.0, 0.8333, 0.4758], ["N", 1.0, 0.3333, 0.4758], ["Ga", 0.1667, 0.6667, 0.4339], ["Ga", 0.3333, 1.0, 0.4339], ["Ga", 0.1667, 0.1667, 0.4339], ["Ga", 0.3333, 0.5, 0.4339], ["Ga", 0.5, 0.8333, 0.4339], ["Ga", 0.5, 0.3333, 0.4339], ["Ga", 0.6667, 0.6667, 0.4339], ["Ga", 0.8333, 1.0, 0.4339], ["Ga", 0.6667, 0.1667, 0.4339], ["Ga", 0.8333, 0.5, 0.4339], ["Ga", 0.0, 0.8333, 0.4339], ["Ga", 1.0, 0.3333, 0.4339], ["N", 0.0, 0.5, 0.4202], ["N", 0.1667, 0.8333, 0.4202], ["N", 0.0, 0.0, 0.4202], ["N", 0.1667, 0.3333, 0.4202], ["N", 0.3333, 0.6667, 0.4202], ["N", 0.3333, 0.1667, 0.4202], ["N", 0.5, 0.5, 0.4202], ["N", 0.6667, 0.8333, 0.4202], ["N", 0.5, 0.0, 0.4202], ["N", 0.6667, 0.3333, 0.4202], ["N", 0.8333, 0.6667, 0.4202], ["N", 0.8333, 0.1667, 0.4202], ["Ga", 0.0, 0.5, 0.3783], ["Ga", 0.1667, 0.8333, 0.3783], ["Ga", 0.0, 0.0, 0.3783], ["Ga", 0.1667, 0.3333, 0.3783], ["Ga", 0.3333, 0.6667, 0.3783], ["Ga", 0.3333, 0.1667, 0.3783], ["Ga", 0.5, 0.5, 0.3783], ["Ga", 0.6667, 0.8333, 0.3783], ["Ga", 0.5, 0.0, 0.3783], ["Ga", 0.6667, 0.3333, 0.3783], ["Ga", 0.8333, 0.6667, 0.3783], ["Ga", 0.8333, 0.1667, 0.3783], ["N", 0.1667, 0.6667, 0.3646], ["N", 0.3333, 1.0, 0.3646], ["N", 0.1667, 0.1667, 0.3646], ["N", 0.3333, 0.5, 0.3646], ["N", 0.5, 0.8333, 0.3646], ["N", 0.5, 0.3333, 0.3646], ["N", 0.6667, 0.6667, 0.3646], ["N", 0.8333, 1.0, 0.3646], ["N", 0.6667, 0.1667, 0.3646], ["N", 0.8333, 0.5, 0.3646], ["N", 0.0, 0.8333, 0.3646], ["N", 1.0, 0.3333, 0.3646], ["H", 0.3333, 1.0, 0.3428], ["H", 0.1667, 0.1667, 0.3428], ["H", 0.3333, 0.5, 0.3428], ["H", 0.5, 0.8333, 0.3428], ["H", 0.6667, 0.6667, 0.3428], ["H", 0.6667, 0.1667, 0.3428], ["H", 0.8333, 0.5, 0.3428], ["H", 0.0, 0.8333, 0.3428], ["H", 1.0, 0.3333, 0.3428], ["Ga", 0.9992, 0.5, 0.9988], ["Ga", 0.1682, 0.8338, 0.0005], ["Ga", 0.9999, 0.0017, 0.9996], ["Ga", 0.1669, 0.3367, 0.0016], ["Ga", 0.3348, 0.6676, 0.0009], ["Ga", 0.3343, 0.1655, 0.0021], ["Ga", 0.4999, 0.5004, 0.002], ["Ga", 0.6657, 0.8329, 0.9994], ["Ga", 0.5031, 0.9993, 0.0014], ["Ga", 0.6676, 0.3359, 0.9984], ["Ga", 0.8338, 0.6668, 0.9987], ["Ga", 0.8359, 0.1673, 0.9997], ["N", 0.1646, 0.6662, 0.0139], ["N", 0.3356, 0.9992, 0.0143], ["N", 0.1677, 0.168, 0.0134], ["N", 0.334, 0.5008, 0.0146], ["N", 0.5003, 0.8338, 0.0147], ["N", 0.5013, 0.3325, 0.0144], ["N", 0.6681, 0.6675, 0.0134], ["N", 0.8348, 0.0006, 0.0139], ["N", 0.6685, 0.1692, 0.0129], ["N", 0.8334, 0.5001, 0.0133], ["N", 0.0014, 0.8353, 0.0127], ["N", 0.9989, 0.3346, 0.0145], ["Ga", 0.1657, 0.666, 0.0554], ["Ga", 0.3337, 0.9994, 0.056], ["Ga", 0.1663, 0.1667, 0.0556], ["Ga", 0.3333, 0.5002, 0.056], ["Ga", 0.5002, 0.8333, 0.0559], ["Ga", 0.501, 0.3333, 0.0558], ["Ga", 0.6675, 0.6674, 0.0553], ["Ga", 0.8335, 0.0003, 0.0553], ["Ga", 0.6674, 0.1678, 0.0551], ["Ga", 0.8335, 0.4999, 0.0549], ["Ga", 0.9998, 0.8334, 0.055], ["Ga", 0.9993, 0.3338, 0.0557], ["N", 0.0, 0.5, 0.0693], ["N", 0.1667, 0.8333, 0.0693], ["N", 0.0, 0.0, 0.0693], ["N", 0.1667, 0.3333, 0.0693], ["N", 0.3333, 0.6667, 0.0693], ["N", 0.3333, 0.1667, 0.0693], ["N", 0.5, 0.5, 0.0693], ["N", 0.6667, 0.8333, 0.0693], ["N", 0.5, 0.0, 0.0693], ["N", 0.6667, 0.3333, 0.0693], ["N", 0.8333, 0.6667, 0.0693], ["N", 0.8333, 0.1667, 0.0693], ["Ga", 0.0, 0.5, 0.1112], ["Ga", 0.1667, 0.8333, 0.1112], ["Ga", 0.0, 0.0, 0.1112], ["Ga", 0.1667, 0.3333, 0.1112], ["Ga", 0.3333, 0.6667, 0.1112], ["Ga", 0.3333, 0.1667, 0.1112], ["Ga", 0.5, 0.5, 0.1112], ["Ga", 0.6667, 0.8333, 0.1112], ["Ga", 0.5, 0.0, 0.1112], ["Ga", 0.6667, 0.3333, 0.1112], ["Ga", 0.8333, 0.6667, 0.1112], ["Ga", 0.8333, 0.1667, 0.1112], ["N", 0.1667, 0.6667, 0.1249], ["N", 0.3333, 1.0, 0.1249], ["N", 0.1667, 0.1667, 0.1249], ["N", 0.3333, 0.5, 0.1249], ["N", 0.5, 0.8333, 0.1249], ["N", 0.5, 0.3333, 0.1249], ["N", 0.6667, 0.6667, 0.1249], ["N", 0.8333, 1.0, 0.1249], ["N", 0.6667, 0.1667, 0.1249], ["N", 0.8333, 0.5, 0.1249], ["N", 0.0, 0.8333, 0.1249], ["N", 1.0, 0.3333, 0.1249], ["Ga", 0.1667, 0.6667, 0.1668], ["Ga", 0.3333, 1.0, 0.1668], ["Ga", 0.1667, 0.1667, 0.1668], ["Ga", 0.3333, 0.5, 0.1668], ["Ga", 0.5, 0.8333, 0.1668], ["Ga", 0.5, 0.3333, 0.1668], ["Ga", 0.6667, 0.6667, 0.1668], ["Ga", 0.8333, 1.0, 0.1668], ["Ga", 0.6667, 0.1667, 0.1668], ["Ga", 0.8333, 0.5, 0.1668], ["Ga", 0.0, 0.8333, 0.1668], ["Ga", 1.0, 0.3333, 0.1668], ["N", 0.0, 0.5, 0.1805], ["N", 0.1667, 0.8333, 0.1805], ["N", 0.0, 0.0, 0.1805], ["N", 0.1667, 0.3333, 0.1805], ["N", 0.3333, 0.6667, 0.1805], ["N", 0.3333, 0.1667, 0.1805], ["N", 0.5, 0.5, 0.1805], ["N", 0.6667, 0.8333, 0.1805], ["N", 0.5, 0.0, 0.1805], ["N", 0.6667, 0.3333, 0.1805], ["N", 0.8333, 0.6667, 0.1805], ["N", 0.8333, 0.1667, 0.1805], ["Ga", 0.0, 0.5, 0.2224], ["Ga", 0.1667, 0.8333, 0.2224], ["Ga", 0.0, 0.0, 0.2224], ["Ga", 0.1667, 0.3333, 0.2224], ["Ga", 0.3333, 0.6667, 0.2224], ["Ga", 0.3333, 0.1667, 0.2224], ["Ga", 0.5, 0.5, 0.2224], ["Ga", 0.6667, 0.8333, 0.2224], ["Ga", 0.5, 0.0, 0.2224], ["Ga", 0.6667, 0.3333, 0.2224], ["Ga", 0.8333, 0.6667, 0.2224], ["Ga", 0.8333, 0.1667, 0.2224], ["N", 0.1667, 0.6667, 0.2361], ["N", 0.3333, 1.0, 0.2361], ["N", 0.1667, 0.1667, 0.2361], ["N", 0.3333, 0.5, 0.2361], ["N", 0.5, 0.8333, 0.2361], ["N", 0.5, 0.3333, 0.2361], ["N", 0.6667, 0.6667, 0.2361], ["N", 0.8333, 1.0, 0.2361], ["N", 0.6667, 0.1667, 0.2361], ["N", 0.8333, 0.5, 0.2361], ["N", 0.0, 0.8333, 0.2361], ["N", 1.0, 0.3333, 0.2361], ["H", 0.3333, 1.0, 0.258], ["H", 0.1667, 0.1667, 0.258], ["H", 0.3333, 0.5, 0.258], ["H", 0.5, 0.8333, 0.258], ["H", 0.6667, 0.6667, 0.258], ["H", 0.6667, 0.1667, 0.258], ["H", 0.8333, 0.5, 0.258], ["H", 0.0, 0.8333, 0.258], ["H", 1.0, 0.3333, 0.258], ["O", 0.094, 0.9448, 0.9062], ["O", 0.5872, 0.3361, 0.8593], ["O", 0.3183, 0.2695, 0.6938], ["Nb", 0.5903, 0.2101, 0.8196], ["Hf", 0.6175, 0.5197, 0.8709], ["Nb", 0.3601, 0.9859, 0.9379], ["O", 0.2726, 0.4015, 0.8105], ["N", 0.9329, 0.0763, 0.692], ["Nb", 0.2028, 0.9384, 0.7195], ["O", 0.1951, 0.841, 0.6392], ["N", 0.5357, 0.6368, 0.738], ["O", 0.8861, 0.7871, 0.7926], ["Hf", 0.936, 0.5603, 0.7311], ["Hf", 0.6349, 0.2353, 0.8913], ["N", 0.7329, 0.397, 0.8089], ["O", 0.3536, 0.5832, 0.6897], ["N", 0.6767, 0.341, 0.6444], ["Nb", 0.6985, 0.658, 0.7195], ["O", 0.4296, 0.5079, 0.8744], ["N", 0.1657, 0.4996, 0.9078], ["O", 0.0263, 0.646, 0.8554], ["O", 0.0671, 0.2296, 0.9101], ["O", 0.5108, 0.006, 0.96], ["N", 0.1329, 0.3417, 0.6999], ["Hf", 0.9898, 0.7699, 0.8797], ["O", 0.6416, 0.9732, 0.6801], ["O", 0.7963, 0.6451, 0.8938], ["Hf", 0.1904, 0.6606, 0.9356], ["Hf", 0.1614, 0.4978, 0.6684], ["Hf", 0.8685, 0.5153, 0.6618], ["O", 0.499, 0.4919, 0.6398], ["O", 0.9811, 0.0173, 0.6406], ["O", 0.0786, 0.7607, 0.7322], ["O", 0.0194, 0.645, 0.9111], ["N", 0.9951, 0.4953, 0.9571], ["O", 0.136, 0.339, 0.9628], ["Nb", 0.2428, 0.3833, 0.8863], ["Nb", 0.3447, 0.8553, 0.6581], ["Hf", 0.5243, 0.6513, 0.6634], ["N", 0.3643, 0.3284, 0.7572], ["O", 0.1587, 0.3351, 0.6429], ["O", 0.0067, 0.0155, 0.9598], ["Nb", 0.7021, 0.0006, 0.9387], ["O", 0.7172, 0.7714, 0.6841], ["Hf", 0.7379, 0.0219, 0.8702], ["N", 0.3648, 0.0641, 0.7459], ["O", 0.6577, 0.3521, 0.9587], ["O", 0.4036, 0.1656, 0.8042], ["O", 0.9525, 0.3875, 0.7409], ["O", 0.8347, 0.2774, 0.6892], ["N", 0.3419, 0.6867, 0.6436], ["O", 0.2017, 0.8485, 0.9607], ["O", 0.7988, 0.119, 0.6383], ["Nb", 0.9996, 0.3345, 0.9397], ["O", 0.6838, 0.2766, 0.7453], ["O", 0.6181, 0.4169, 0.9107], ["O", 0.7511, 0.9176, 0.7898], ["Nb", 0.7979, 0.9648, 0.665], ["O", 0.8368, 0.6545, 0.96], ["N", 0.5279, 0.1735, 0.6926], ["O", 0.099, 0.121, 0.7964], ["O", 0.3159, 0.8723, 0.697], ["O", 0.3493, 0.153, 0.9621], ["Nb", 0.9522, 0.2435, 0.7154], ["O", 0.9643, 0.8868, 0.8516], ["Hf", 0.9411, 0.9841, 0.7674], ["Nb", 0.4656, 0.3259, 0.9399], ["Nb", 0.5454, 0.1147, 0.7306], ["Hf", 0.4856, 0.3166, 0.6684], ["O", 0.6575, 0.842, 0.8534], ["O", 0.5718, 0.9498, 0.7407], ["O", 0.7658, 0.5867, 0.749], ["O", 0.9249, 0.5471, 0.7755], ["O", 0.8059, 0.5608, 0.6989], ["Nb", 0.0765, 0.2457, 0.8269], ["Nb", 0.6072, 0.8228, 0.7601], ["O", 0.1168, 0.0144, 0.748], ["O", 0.4919, 0.0096, 0.6379], ["O", 0.8624, 0.6559, 0.6391], ["O", 0.3188, 0.8444, 0.9129], ["Hf", 0.8233, 0.5221, 0.932], ["O", 0.5824, 0.5344, 0.789], ["N", 0.8437, 0.3546, 0.9026], ["O", 0.9019, 0.09, 0.842], ["O", 0.9823, 0.3102, 0.804], ["O", 0.1945, 0.2398, 0.8589], ["O", 0.9204, 0.1363, 0.7499], ["O", 0.6513, 0.8081, 0.6359], ["O", 0.3309, 0.3226, 0.9152], ["Hf", 0.0171, 0.4926, 0.8789], ["O", 0.7261, 0.6306, 0.8355], ["O", 0.3199, 0.6631, 0.9627], ["N", 0.8385, 0.1729, 0.9582], ["O", 0.7878, 0.8427, 0.7391], ["O", 0.095, 0.3916, 0.8559], ["Hf", 0.3449, 0.4383, 0.719], ["O", 0.1414, 0.9948, 0.6891], ["Nb", 0.2881, 0.1564, 0.7736], ["Hf", 0.8378, 0.3261, 0.7806], ["Hf", 0.1323, 0.1661, 0.671], ["O", 0.4695, 0.7134, 0.7868], ["O", 0.0151, 0.4917, 0.6382], ["Hf", 0.6697, 0.1628, 0.6641], ["O", 0.652, 0.1424, 0.8543], ["O", 0.4478, 0.1494, 0.9139], ["O", 0.0424, 0.5573, 0.6909], ["O", 0.2674, 0.4949, 0.7532], ["O", 0.542, 0.5031, 0.6935], ["O", 0.3258, 0.1899, 0.6419], ["O", 0.6192, 0.0426, 0.9034], ["Hf", 0.805, 0.8402, 0.8284], ["Nb", 0.7693, 0.5756, 0.7931], ["N", 0.6535, 0.8519, 0.9605], ["Nb", 0.0066, 0.0389, 0.9211], ["Nb", 0.3897, 0.5064, 0.7817], ["N", 0.6612, 0.1409, 0.7944], ["O", 0.4765, 0.462, 0.9633], ["N", 0.8223, 0.9765, 0.9079]]}, "definitions": "The barrier for holes is the channel's valence edge less the insulator's, and that for electrons is the insulator's conduction edge less the channel's. By our own rule, the glass's valence edge passes over one filled level for every 20 anions, which in oxides usually puts it 0.2 to 0.7 eV under the highest, and with nitrogen can put it further. Its conduction edge passes over up to as many empty levels that are spread over fewer than ten atoms.", "run_times": ["r²SCAN and HSE06 on the channel's crystal (4 atoms): 11 s on 16 vCPUs (Intel Xeon).", "melt, quench and vibrations of the glass with PET-MAD, 6 runs (103 atoms): 875 to 1,107 s each on 4 vCPUs (Intel Xeon).", "r²SCAN relaxation of the glass in the DFT code, 6 runs (103 atoms): 410 to 1,751 s each on 16 vCPUs (AMD EPYC, Intel Xeon).", "levels of the glass in the DFT code, once with HSE06 and twice with dielectric-dependent PBE0, 6 runs (103 atoms): 524 to 1,019 s each on 16 vCPUs (Intel Xeon).", "melt and quench of the insulator on the channel with PET-MAD, 10 runs (286 atoms): 669 to 1,629 s each on 16 vCPUs (AMD EPYC, Intel Xeon).", "r²SCAN relaxation of the stack in the DFT code, 10 runs (376 atoms): 386 to 1,459 s each on 16 vCPUs (AMD EPYC, Intel Xeon)."]}